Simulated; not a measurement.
{"formula": "HfTiN2", "space_group": "R-3m", "property": "phonon-limited electrical resistivity", "method": {"name": "Harmonic phonons and their coupling to the electrons by linear response in PBEsol, with spin–orbit coupling, and then the Boltzmann equation, whose result our own script scales to the converged plasma energy", "program": "dft", "known_error": "In our tests on 16 heavy metals it gave 0.6 to 1.3 times the measured resistivities, and typically 0.85 times."}, "notes": ["Hf and Ti are ordered here on sites with like surroundings, over which a real sample may mix them at random. The resistivity is the ordered model's. Scattering by disorder is left out, and can far outweigh the phonons', so the disordered alloy's may be many times higher.", "The mesh of phonons stands for a supercell 12 Å wide. The electrons' smearing of 0.4 eV, with which the phonons were calculated, can hide a weak charge-density wave. For the sums over the Fermi surface, the phonons and their coupling were interpolated onto a much denser mesh.", "The resistivity that is given without an axis is the inverse of the conductivity's mean over directions, the mean free path is a mean too, and the plasma energy a root mean square.", "The wire is a square one along the best of three directions at right angles, whose walls scatter every electron diffusely. Wires in other directions may differ: in our two tests on cubic metals, they gave up to 7% more in NiAl, and about twice as much in ReO₃.", "In our tests on 19 superconductors, which were without spin–orbit coupling, λ in PBEsol missed the value inferred from experiment by a factor of 1.4 on average.", "It's in PBEsol since we don't run r²SCAN's linear response with spin–orbit coupling."], "caution": "Some of these results are doubtful; see the notes after them.", "values": {"resistivity_300K_microohm_cm": 17, "resistivity_by_axis_300K_microohm_cm": {"a": 17, "c": 19}, "resistivity_rise_300K_percent_per_K": 0.43, "resistivity_77K_microohm_cm": 1.6, "resistivity_of_8nm_wire_along_best_of_three_axes_300K_microohm_cm": 25, "current_weighted_mean_free_path_300K_nm": 4.3, "drude_lifetime_300K_fs": 5.4, "electronic_thermal_conductivity_by_wiedemann_franz_300K_W_per_m_K": 42, "plasma_energy_eV": 7.2, "plasma_energy_by_axis_eV": {"a": 7.5, "c": 6.8}, "root_mean_square_fermi_speed_1e6_m_per_s": 0.74, "states_of_both_spins_at_fermi_level_per_eV_per_atom": 0.38, "electron_phonon_coupling_lambda": 0.69, "transport_electron_phonon_coupling": 0.91, "phonon_energy_below_which_half_of_the_transport_coupling_lies_meV": 27, "phonon_energy_below_which_half_of_the_resistivity_at_77K_lies_meV": 21}, "structure": {"cell": {"a": 3.119, "c": 15.106}, "sites": [["Hf", "3a", 0, 0, 0], ["Ti", "3b", 0, 0, 0.5], ["N", "6c", 0, 0, 0.2474]], "relaxed_in": "r²SCAN", "starting_structure": "a calculated one from the Materials Project"}, "ground_state": {"method": "r²SCAN", "program": "dft", "energy_above_hull_meV_per_atom": 41, "magnetic_order": "none"}, "notes_on_the_results": {"notes": ["The values aren't for the structure given, but for the one to which it relaxes again in PBEsol without spin–orbit coupling, where its volume is 1.9% smaller.", "In μΩ cm, the resistivity is 1207 times the transport coupling, λ_tr, over the square of the plasma energy in eV, times 0.85 for how fully 300 K excites the phonons, and times 0.97 for the rest: the current favours the states that scatter least, and the bands change within kT of the Fermi level. The rise with temperature and the value at 77 K are by Ziman's formula, which at 77 K lay 10 to 80% above the full Boltzmann equation in our tests.", "The mean free path isn't scaled to the converged plasma energy, and its convergence with the mesh for the Fermi surface wasn't checked. With an eighth of the points on the mesh for the Fermi surface, the resistivity comes out 5% lower, and changes by up to 5% along single directions, and the wire's differs by 5%. That is usually mostly the coarser mesh's own error, and no error bar. The full mesh's density of states is within 3% of the converged one. The phonons' own mesh wasn't refined."]}, "run_times": {"this_property": ["PBEsol single point (4 atoms, 256 k-points): 3 s on 4 vCPUs (AMD EPYC 9R14).", "PBEsol relaxation, 2 runs (4 atoms): 9 s (864 k-points, 6 steps) and 39 s (5,324 k-points, 5 steps) on 4 vCPUs (Intel Xeon).", "PBEsol+SOC DFPT electron–phonon coupling with its ground state, Boltzmann resistivity and Eliashberg equations (4 atoms, 864 k-points, 32-point q-mesh, 10,976-point fine k- and q-mesh): 75 min on 60 vCPUs (Intel Xeon).", "Together these used 75 vCPU-hours."]}}